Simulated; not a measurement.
{"formula": "LiAc2CoO6", "space_group": "I4/mmm", "property": "magnetic ground state among collinear orders", "method": {"name": "r²SCAN+U (U = 2.3 eV on Co)", "program": "dft", "known_error": "On oxides and halides with a U in our tests, it told rightly whether a magnet has a net moment or is an antiferromagnet in 158 of 184, missed measured ordered moments by 0.3 μB on average, and gave an order to 10 of 11 that really have none."}, "notes": ["The moments are spins alone, and a site's is that within a sphere whose radius is about 0.4 of its atom's shortest bond.", "A label such as O2 counts that element's sites, in the structure's order.", "The values with spin–orbit coupling rest on a further run, with no atom moved and the spins started along c. All the others leave it out.", "In our tests on oxides, the gap in r²SCAN with a U missed measured ones by 0.5 eV on average, and was about as often too wide as too narrow.", "With spin–orbit coupling a gap in r²SCAN+U is usually too narrow, so it needn't be nearer the real one than the gap without.", "With a U, an order of the d orbitals can distort a crystal far more than it really does."], "caution": "Some of these results are doubtful; see the notes after them.", "values": {"magnetic_order": "antiferromagnetic", "kind_of_order_is_decided_in_this_method": true, "net_moment_μB_per_formula_unit": 0.0, "site_moments_μB": {"Co": [1.67, -1.67], "O2": [0.04, -0.04]}, "with_spin_orbit": {"sizes_of_spin_moments_μB": {"Co": 1.66}}, "without_it_on_the_same_k_points": {"sizes_of_spin_moments_μB": {"Co": 1.67}}, "list_of_orders": [{"order": "the ground state's order (spins opposed in half of the Co–Co pairs at 5.50 Å)", "energy_meV_per_magnetic_atom": -2.8}, {"order": "spins opposed in 2/3 of the Co–Co pairs at 5.50 Å", "energy_meV_per_magnetic_atom": -1.9}, {"order": "parallel spins", "energy_meV_per_magnetic_atom": 0}, {"order": "no moments", "energy_meV_per_magnetic_atom": 996}]}, "structure": {"cell": {"a": 5.483, "c": 7.832}, "sites": [["Li", "2a", 0, 0, 0], ["Co", "2b", 0, 0, 0.5], ["Ac", "4d", 0, 0.5, 0.25], ["O", "4e", 0, 0, 0.2611], ["O", "8h", 0.2625, 0.2625, 0]], "relaxed_in": "r²SCAN+U (U = 2.3 eV on Co)", "starting_structure": "a calculated one from the Alexandria database"}, "ground_state": {"method": "r²SCAN+U", "program": "dft", "energy_above_hull_meV_per_atom": 0}, "notes_on_the_results": {"notes": ["By their coarse meshes of k-points, the list's energies can be several meV off.", "The crystal's structure is within 0.1 Å of space group Fm-3m.", "The crystal's relaxation began in space group Fm-3m with 10 atoms in the primitive cell, and didn't keep that symmetry.", "Spins are opposed in half of the Co–Co pairs at 5.48 Å and in half at 5.51 Å. The spins form alternating (101) layers, 4.5 Å apart. In the usual cubic axes of the undistorted crystal, they are (111) layers.", "This is the lowest state found from seven collinear starts. The list's distances and energies, per Co, are from rougher runs with fewer k-points, on the structure relaxed from parallel spins. With the two compared states relaxed and with the full k-points, this state lies 6.9 meV per Co below parallel spins. In the list, the state at +996 is a metal.", "The electrons with a U may settle in several states, and this is the lowest that a search found in this cell. The orbitals with a U have less symmetry than the starting structure, and the atoms were free to follow. A run that starts from free atoms' orbitals, with high parallel spins, ends instead in a metal. That lies 37 meV per atom above the lowest state that a search of the orbitals finds, with both on a starting guess that a learned potential had relaxed and DFT hadn't."]}}